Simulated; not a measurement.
{"formula": "YScMgAg", "space_group": "P4mm", "property": "orbital make-up of the electronic states", "method": {"name": "r²SCAN, with Löwdin's projections of the states", "program": "our DFT code", "known_error": "In our tests on 61 crystals, our DFT code and VASP agreed within 0.05 eV on a centre and 1 point on a share nine times in ten, but another choice of orbitals often changes a share by 10 to 60% of itself, and typically moves a centre by 0.1 eV, or by 0.3 for an early metal's d and 0.7 for a metal's p."}, "notes": ["Our DFT code projects the states on free atoms' orbitals, made orthogonal by Löwdin's method, and our own script averages over energy, so counts and shares are approximate.", "A shell's centre is the mean energy of the middle 80% of its filled states, over all its element's atoms, and its marks are the means around their 10% and 90% points. Its count includes its share of the bonds, so a formally empty shell has one too.", "Energies are from the Fermi level, and states are counted down to −12 eV, or −17 for Y 4d and Sc 3d. A shell may have gaps between its marks, so its centre is a mean and needn't be a level. Weight in a distant band can pull a mark far out, and the centre too.", "Densities of states are of both spins, and are converged to about 5%, except beside narrow peaks and in dips. Those at the Fermi level are averaged over about 0.1 eV, so beside a steep edge they take in its tail.", "The rest of the states lies in shells that aren't named, such as most elements' outer s, or in no orbital, as between the atoms. Most metals' empty p shells aren't projected on, so their neighbours' counts and shares take in part of that weight.", "The d shells of Y and Sc are wide enough to take in part of the neighbours' states, so their weight in the filled states and at the Fermi level can be too high."], "values": {"filled_shells": {"Y 4d": {"electrons_per_atom": 2.3, "centre_eV": -1.46, "lower_mark_eV": -4.1, "upper_mark_eV": -0.3}, "Sc 3d": {"electrons_per_atom": 1.9, "centre_eV": -1.27, "lower_mark_eV": -4.1, "upper_mark_eV": -0.2}, "Ag 4d": {"electrons_per_atom": 9.7, "centre_eV": -5.28, "lower_mark_eV": -5.6, "upper_mark_eV": -4.9}}, "states_at_the_fermi_level_per_eV_per_atom": 0.9, "mean_states_per_eV_per_atom_in_ranges_from_the_fermi_level": {"−1.5 to 0 eV": 0.7, "−0.3 to 0 eV": 0.74, "0 to 0.3 eV": 1.1, "0 to 1.5 eV": 1.04}, "shares_at_the_fermi_level_percent": {"Sc 3d": 37, "Y 4d": 34, "Ag 4d": 2, "the rest": 27}, "states_at_the_fermi_level_per_eV_per_atom_of_its_element": {"Y 4d": 1.23, "Sc 3d": 1.31, "Ag 4d": 0.072}}, "structure": {"cell": {"a": 3.607, "c": 7.242}, "sites": [["Y", "1a", 0, 0, 0], ["Sc", "1a", 0, 0, 0.4673], ["Mg", "1b", 0.5, 0.5, 0.7116], ["Ag", "1b", 0.5, 0.5, 0.2601]], "relaxed_in": "r²SCAN", "starting_structure": "a calculated one from the Alexandria database"}, "ground_state": {"method": "r²SCAN", "program": "our DFT code", "energy_above_hull_meV_per_atom": 45, "magnetic_order": "none"}, "notes_on_the_results": {"notes": ["Within 1.5 eV of the Fermi level the density of states, per eV and atom and averaged over about 0.1 eV, is highest (1.71) at the upper end of that range. Within 1.5 eV of the Fermi level it is lowest (0.35) at the lower end of that range."]}, "run_times": {"this_property": ["Our DFT code, r²SCAN single point with density of states (4 atoms, 500 k-points, 2,916-point k-mesh for the density of states): 32 s on 4 vCPUs (AMD EPYC)."]}}